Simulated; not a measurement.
{"formula": "K2TaBr2Cl4", "space_group": "C2/m", "property": "effective masses", "method": {"name": "r²SCAN+rVV10 without spin–orbit coupling or phonons, as the bare bands' conductivity masses, averaged over each edge's carriers at 300 K", "program": "The DFT code and BoltzTraP2 26.3.1"}, "notes": ["A carrier's mass is the harmonic mean over directions.", "The distance to the next band is the least at one k-point, among the states within 0.1 eV of the edge.", "The masses are averaged over magnetic domains.", "Spin–orbit coupling on its heavy atoms can change the masses markedly.", "The moments are held in their order, which a real crystal may have lost at 300 K. Another order, even of nearly the same energy, can halve or double a heavy mass.", "The remaining notes are on the crystal's structure and ground state.", "Without a U, the gap in r²SCAN+rVV10 of a compound with moments on an open d shell can be several times too narrow.", "The magnetic orders were compared without spin–orbit coupling, which is strong on Ta, and can change which is lowest.", "r²SCAN+rVV10 can choose the wrong magnetic order, or give one to a crystal that really has none."], "caution": "Some of these results are doubtful; see the notes after them.", "values": {"electron_mass_mₑ": 3.6, "electron_masses_by_direction_mₑ": {"at 10° from a": 2.2, "along b": 4.3, "at 10° from the normal to the ab plane": 7.4}, "electron_density_of_states_mass_mₑ": 3.1, "effective_density_of_conduction_states_at_300_K_per_cm3": 1.4e+20, "distance_to_the_next_conduction_band_of_its_spin_eV": 0.03, "hole_mass_mₑ": 5.3, "hole_masses_by_direction_mₑ": {"at 19° from the normal to the bc plane": 3.4, "along b": 7.1, "at 19° from c": 7.7}, "hole_density_of_states_mass_mₑ": 4.4, "effective_density_of_valence_states_at_300_K_per_cm3": 2.3e+20, "distance_to_the_next_valence_band_of_its_spin_eV": 2.68}, "structure": {"cell": {"a": 12.536, "b": 6.887, "c": 7.053, "beta": 124.15}, "sites": [["K", "4i", 0.2496, 0, 0.7731], ["Ta", "2a", 0, 0, 0], ["Br", "4i", 0.2468, 0, 0.3001], ["Cl", "8j", 0.0258, 0.243, 0.7849]], "relaxed_in": "r²SCAN+rVV10", "starting_structure": "a calculated one from the Alexandria database"}, "ground_state": {"method": "r²SCAN+rVV10", "program": "dft", "energy_above_hull_meV_per_atom": 17, "magnetic_order": "antiferromagnetic", "kind_of_order_is_decided_in_this_method": false}, "notes_on_the_results": {"notes": ["The gap of these bands, 0.39 eV, is well under HSE06's, 1.30, so their edges may be other states than the real ones, or have other shapes.", "The magnetic cell is twice as large as the crystal's primitive cell. That folds the bands, so the next band can be the same one, brought from another wavevector.", "The remaining notes are on the crystal's structure and ground state.", "The magnetic order is undecided, since the lowest states are too close to rank with confidence.", "The gap depends on the order: in r²SCAN+rVV10 and on the same k-points, another state, with a net moment of 1.0 μB per formula unit, has no gap."], "on_the_method": {"known_error": "We have no test on magnets or on bands as narrow as its electrons' and holes', whose masses depend strongly on the functional, and whose real carriers often hop as small polarons."}}, "run_times": {"this_property": ["r²SCAN+rVV10 single point with band energies, 5 runs (18 atoms, 192 k-points, spin-polarised): from 34 s (bands at 56 k-points) to 2.3 min (bands at 98 k-points) on 16 vCPUs, summing to 8.5 min.", "BoltzTraP2, band interpolation and Boltzmann transport (18 atoms, 8 bands, 409 irreducible k-points): 5 s on 4 vCPUs (Intel Xeon).", "Together these used 2.3 vCPU-hours."]}}